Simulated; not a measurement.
{"formula": "Ca2Pt3Au4", "space_group": "Fmmm", "property": "orbital make-up of the electronic states", "method": {"name": "r²SCAN, with Löwdin's projections of the states", "program": "our DFT code", "known_error": "In our tests on 61 crystals, our DFT code and VASP agreed within 0.05 eV on a centre and 1 point on a share nine times in ten, but another choice of orbitals often changes a share by 10 to 60% of itself, and typically moves a centre by 0.1 eV, or by 0.3 for an early metal's d and 0.7 for a metal's p."}, "notes": ["Our DFT code projects the states on free atoms' orbitals, made orthogonal by Löwdin's method, and our own script averages over energy, so counts and shares are approximate.", "A shell's centre is the mean energy of the middle 80% of its filled states, over all its element's atoms, and its marks are the means around their 10% and 90% points. Its count includes its share of the bonds, so a formally empty shell has one too.", "Energies are from the Fermi level, and states are counted down to −12 eV. A shell may have gaps between its marks, so its centre is a mean and needn't be a level. Weight in a distant band can pull a mark far out, and the centre too.", "Densities of states are of both spins, and are converged to about 5%, except beside narrow peaks and in dips. Those at the Fermi level are averaged over about 0.1 eV, so beside a steep edge they take in its tail.", "The empty d shell of Ca is projected on for the shares, and not for the counts.", "The d shell of Ca is wide enough to take in part of the neighbours' states, so its weight at the Fermi level can be too high.", "These states are calculated without spin–orbit coupling, which would split Au 5d and Pt 5d."], "caution": "Some of these results are doubtful; see the notes after them.", "structure": {"cell": {"a": 5.346, "b": 9.275, "c": 13.762}, "sites": [["Ca", "8i", 0, 0, 0.3731], ["Pt", "4a", 0, 0, 0], ["Pt", "8e", 0.25, 0.25, 0], ["Au", "16m", 0, 0.1593, 0.1731]], "relaxed_in": "r²SCAN", "starting_structure": "a calculated one from the Alexandria database"}, "values": {"filled_shells": {"Pt 5d": {"electrons_per_atom": 9.2, "centre_eV": -3.04, "lower_mark_eV": -5.6, "upper_mark_eV": -0.9}, "Au 5d": {"electrons_per_atom": 9.8, "centre_eV": -4.27, "lower_mark_eV": -5.7, "upper_mark_eV": -2.4}}, "states_at_the_fermi_level_per_eV_per_atom": 0.28, "mean_states_per_eV_per_atom_in_ranges_from_the_fermi_level": {"−1.5 to 0 eV": 0.65, "−0.3 to 0 eV": 0.32, "0 to 0.3 eV": 0.3, "0 to 1.5 eV": 0.33}, "shares_at_the_fermi_level_percent": {"Pt 5d": 38, "Ca 3d": 12, "Au 5d": 10, "the rest": 40}, "states_at_the_fermi_level_per_eV_per_atom_of_its_element": {"Ca 3d": 0.15, "Pt 5d": 0.33, "Au 5d": 0.061}}, "ground_state": {"method": "r²SCAN", "program": "our DFT code", "energy_above_hull_meV_per_atom": 2, "magnetic_order": "none"}, "notes_on_the_results": {"notes": ["Within 1.5 eV of the Fermi level the density of states, per eV and atom and averaged over about 0.1 eV, is highest (1.20) at −0.85 eV. Within 1.5 eV of the Fermi level it is lowest (0.28) at the Fermi level.", "The rest of the states lies in shells that aren't named, such as most elements' outer s, or in no orbital, as between the atoms. At the Fermi level it is so large that the named shells are a poor description. Most metals' empty p shells aren't projected on, so their neighbours' counts and shares take in part of that weight."]}, "run_times": {"this_property": ["Our DFT code, r²SCAN single point with density of states, 2 runs (9 atoms, 8×8×8 k-mesh, 15×15×15 k-mesh for the density of states): 35 to 36 s each on 16 vCPUs (AMD EPYC).", "Of these, the runs added for the analysis of the shells (methods run: r²SCAN) used 9.6 vCPU-minutes.", "Of these, the runs added for the analysis of the Fermi level (methods run: r²SCAN) used 9.3 vCPU-minutes.", "A calculation may also rest on runs that weren't added for it."]}}